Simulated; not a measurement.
{"formula": "Mg14CuSn", "space_group": "P-6m2", "property": "relaxed structure and formation energy", "method": {"name": "r²SCAN", "program": "dft", "known_error": "On alloys and other crystals with few anions or none in our tests, it missed measured formation enthalpies by 0.05 eV per atom and volumes by 1.5% on average. Its competing phases and elements may have used any of our builds. Put on one zero, their energies agreed within 0.13 meV per atom in nine of ten, but about one magnetic run in fifty ended in another state."}, "notes": ["A learned potential took the relaxation's first steps, and DFT finished it. No distortion of lower symmetry was looked for, except any that an order of spins or orbitals brings, so the crystal may be unstable against one.", "The values with spin–orbit coupling rest on a further run, with no atom moved. All the others leave it out.", "The hull is built from a list of measured and predicted phases of these elements, in the same method. Most of those were relaxed by a learned potential and then loosely by DFT, which in a few left the potential's cell as it was.", "In our tests the cohesive energies of 22 transition metals missed by 0.4 eV per atom on average, and a compound carries its elements' errors in proportion.", "The states at the Fermi level are averaged over about 0.1 eV.", "A label such as Mg1 counts that element's sites, in the structure's order.", "The formation energy is relative to hcp Mg, fcc Cu and grey Sn.", "The relaxed crystal is itself among the listed phases, one from the Materials Project.", "r²SCAN puts grey tin, the reference for Sn, about 0.1 eV per atom too far below white tin, the metal (against the real difference in Mehl et al., arXiv:2010.07168). So a metal's formation energy can be about 0.1 eV too high for each Sn atom, as our fit to measured intermetallics also finds, with a wide scatter. That changes its energy above the hull only where elemental Sn is a competing phase."], "caution": "Some of these results are doubtful; see the notes after them.", "values": {"formation_energy_eV_per_atom": 0.002, "energy_above_hull_meV_per_atom": 69, "cohesive_energy_eV_per_atom": 1.94, "band_gap_eV": 0.0, "states_at_fermi_level_per_eV_per_atom": 0.38, "unenhanced_sommerfeld_coefficient_mJ_per_K2_per_mol_of_atoms": 0.89, "density_g_per_cm3": 2.52, "volume_Å3_per_atom": 21.51, "magnetic_order": "none", "formation_energy_with_spin_orbit_eV_per_atom": 0.002, "band_gap_with_spin_orbit_eV": 0.0, "states_at_fermi_level_with_spin_orbit_per_eV_per_atom": 0.38, "dimensions_of_bonding": 3, "is_polar": false, "nearest_neighbours_Å": {"Mg–Cu": 3.01, "Mg–Mg": 3.04, "Mg–Sn": 3.13}, "neighbours": {"Mg1": "12 Mg (3 at 3.10, 3 at 3.11 and 6 at 3.14 Å) [anticuboctahedron]", "Mg2": "10 Mg at 3.04 to 3.17 Å and 2 Cu at 3.13 Å [anticuboctahedron]", "Mg3": "10 Mg at 3.10 to 3.20 Å and 2 Sn at 3.13 Å [anticuboctahedron]", "Mg4": "1 Cu at 3.01 Å, 10 Mg at 3.04 to 3.20 Å and 1 Sn at 3.18 Å [anticuboctahedron]", "Cu": "12 Mg (6 at 3.01 and 6 at 3.13 Å) [anticuboctahedron]", "Sn": "12 Mg (6 at 3.13 and 6 at 3.18 Å) [anticuboctahedron]"}, "lowest_mixture_of_other_formulas": [{"formula": "Mg", "share_of_atoms": 0.625}, {"formula": "Mg2Cu", "space_group": "Fddd", "share_of_atoms": 0.188, "formation_energy_eV_per_atom": -0.095, "structure_is_from": "the Materials Project"}, {"formula": "Mg2Sn", "space_group": "Fm-3m", "share_of_atoms": 0.188, "formation_energy_eV_per_atom": -0.26, "structure_is_from": "the Materials Project"}], "energy_above_that_mixture_meV_per_atom": 69}, "structure": {"cell": {"a": 6.266, "c": 10.124}, "sites": [["Mg", "2g", 0, 0, 0.2511], ["Mg", "3j", 0.8353, 0.1647, 0], ["Mg", "3k", 0.8329, 0.1671, 0.5], ["Mg", "6n", 0.4975, 0.5025, 0.2395], ["Cu", "1c", "1/3", "2/3", 0], ["Sn", "1d", "1/3", "2/3", 0.5]], "relaxed_in": "r²SCAN", "before_relaxation": {"source": "a calculated one from the Alexandria database", "space_group": "P-6m2", "cell": {"a": 6.328, "c": 10.085}, "sites": [["Mg", "2g", 0, 0, 0.2533], ["Mg", "3j", 0.8359, 0.1641, 0], ["Mg", "3k", 0.8327, 0.1673, 0.5], ["Mg", "6n", 0.4973, 0.5027, 0.2408], ["Cu", "1c", "1/3", "2/3", 0], ["Sn", "1d", "1/3", "2/3", 0.5]]}}, "notes_on_the_results": {"notes": ["Learned potentials relaxed some other structures of this formula and put them higher, and DFT didn't calculate them, so one may still be lower. The nearest is in space group Amm2, and is estimated to lie about 5 meV per atom higher.", "No moments survive from a start with parallel spins."]}, "run_times": {"relaxation_and_ground_state": ["The learned potential PET-MAD, first guess at the structure, which DFT may not use (16 atoms): 11 s on 4 vCPUs (Intel Xeon).", "r²SCAN single point, 3 runs (16 atoms): from 17 s (48 k-points, spin-polarised) to 32 s (144 k-points, spin-polarised, light settings) on 4 vCPUs, summing to 66 s.", "r²SCAN single point (16 atoms, 847 k-points): 18 s on 16 vCPUs (AMD EPYC).", "r²SCAN relaxation, 2 runs (16 atoms, 4 steps): 9 s (144 k-points) and 29 s (847 k-points) on 16 vCPUs (AMD EPYC).", "r²SCAN single point with band energies (16 atoms, 196 k-points, bands at 88 k-points): 20 s on 16 vCPUs (AMD EPYC).", "r²SCAN single point with density of states (16 atoms, 75 k-points, 600-point k-mesh for the density of states): 14 s on 16 vCPUs (AMD EPYC).", "r²SCAN+SOC single point with density of states (16 atoms, 75 k-points, 600-point k-mesh for the density of states): 34 s on 16 vCPUs (AMD EPYC).", "Together these used 38 vCPU-minutes."]}}